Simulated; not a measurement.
{"material": "amorphous Si₆₄Al₁₈Mg₁₁La₇ oxynitride with 25% N", "family": "silicate glasses and oxynitrides", "design": {"base": "Si", "second": "Mg", "second_percent": 11, "third": "La", "third_percent": 7, "fourth": "Al", "fourth_percent": 18, "nitrogen": 25}, "nominal_atomic_percent": {"Al": 7.01, "La": 2.72, "Mg": 4.28, "N": 15.27, "O": 45.8, "Si": 24.91}, "method": "The learned potential PET-MAD-S 1.6 cooled 6 melts of about 102 atoms (starting temperature 3900 to 4200 K) at 85 to 92 K/ps, with its pressure corrected to DFT's, to 45% of their starting temperature, and then to 300 K in a few ps. r²SCAN+rVV10 then relaxed each glass's atoms and volume at 0 K. Springs kept the hot anions from pairing. So fast a quench leaves more disorder than a real glass has, and the composition may really crystallise or unmix. VASP then calculated the cells in r²SCAN+rVV10 at one k-point, without spin. A cell counts as relaxed if no force is over 0.15 eV/Å. A learned potential proposes how the ions follow a strain or a field, and directions in which it slides are pinned. That can leave one cell's modulus a fifth too high. The moduli are Voigt's averages, an upper bound. Neighbours are counted within 1.32 times the cation's usual distance to its three nearest anions, and their means are over the cations. The mean bond length averages each kind of bond's median. The formation energy is from the elements' crystals and molecules, whose runs had their own cutoff and k-meshes, with no correction. ε∞ and the Born charges are plain r²SCAN's. The spectrum is VASP's r²SCAN+U, with a U of 3 eV on La's 4f shell, in Dudarev's form. It is of independent electrons on a 2×2×2 mesh, with the empty bands raised by HSE06's shift from r²SCAN+U's levels. Tauc's line is fitted where α is 30,000 to 200,000 per cm, and no gap is given where it ends well below the cells' lowest transitions. The index is at 633 nm, from ε∞ in a finite field, with that spectrum's dispersion.", "check_against_measurements": {"summary": "Against measurements on dense films and bulk glasses of oxides and oxynitrides, this method's mean error, and its root-mean-square error in a change, were: density 1% low and 5% (45 cases); Young's modulus 18% low and 21% (29 cases); index 1% high and 3% (34 cases); dielectric constant κ 3% low and 37% (76 cases); Tauc gap 13% low and 23% (31 cases, and 1 with no value). Over amorphous materials of all sorts, they were 1% high and 2% for 50 bond lengths, and 1% high and 13% for 53 coordination numbers. No formation energy or thermal conductivity was compared. Those cases had no U on La, so the Tauc gap and the index with it haven't been compared with measurements.", "properties": {"density": {"bar": "met", "least_change_taken_as_resolved": "12%"}, "Young's modulus": {"bar": "missed, with an error in a change of 21% (23% among films), against a bar of 11% and 64% for predicting no change", "least_change_taken_as_resolved": "26%"}, "refractive index": {"bar": "missed, with an error in a change of 4.1% among films, against a bar of 3.5% and 19% for predicting no change", "least_change_taken_as_resolved": "7%"}, "dielectric constant κ": {"bar": "missed, with an error in a change of 37% (45% among films), against a bar of 15% and 90% for predicting no change", "least_change_taken_as_resolved": "45%"}, "Tauc gap": {"bar": "missed, with an error in a change of 23%, against a bar of 9% and 39% for predicting no change", "least_change_taken_as_resolved": "26%"}, "mean bond length": {"bar": "missed, with an error in a change of 2.7% among films, against a bar of 2% and 22% for predicting no change", "least_change_taken_as_resolved": "4%"}, "mean coordination number": {"bar": "missed, with an error in a change of 13% (15% among films), against a bar of 10% and 69% for predicting no change", "least_change_taken_as_resolved": "17%"}}}, "density_g_per_cm3": {"mean": 3.128, "standard_error": 0.044, "cells": 6}, "youngs_modulus_gpa": {"mean": 117.411, "standard_error": 4.775, "cells": 6}, "refractive_index": {"mean": 1.72, "standard_error": 0.016, "cells": 4}, "static_dielectric_constant": {"mean": 8.088, "standard_error": 0.648, "cells": 4}, "tauc_gap_ev": {"mean": 5.32, "standard_error": 0.091, "cells": 4}, "mean_coordination": {"mean": 4.38, "standard_error": 0.048, "cells": 6}, "mean_bond_length_angstrom": {"mean": 1.851, "standard_error": 0.007, "cells": 6}, "formation_energy_ev_per_atom": {"mean": -2.555, "standard_error": 0.006, "cells": 6}, "reuss_lower_bound_on_youngs_modulus_gpa": 106.597, "neighbours": {"Al": {"N": {"number": 1.381, "median_distance_angstrom": 1.877}, "O": {"number": 2.905, "median_distance_angstrom": 1.787}}, "La": {"N": {"number": 1.176, "median_distance_angstrom": 2.661}, "O": {"number": 6.059, "median_distance_angstrom": 2.577}}, "Mg": {"N": {"number": 0.769, "median_distance_angstrom": 2.115}, "O": {"number": 4.077, "median_distance_angstrom": 2.08}}, "N": {"Al": {"number": 0.624, "median_distance_angstrom": 1.877}, "La": {"number": 0.215, "median_distance_angstrom": 2.661}, "Mg": {"number": 0.215, "median_distance_angstrom": 2.115}, "Si": {"number": 2.161, "median_distance_angstrom": 1.715}}, "O": {"Al": {"number": 0.437, "median_distance_angstrom": 1.787}, "La": {"number": 0.369, "median_distance_angstrom": 2.577}, "Mg": {"number": 0.38, "median_distance_angstrom": 2.08}, "Si": {"number": 1.462, "median_distance_angstrom": 1.639}}, "Si": {"N": {"number": 1.322, "median_distance_angstrom": 1.715}, "O": {"number": 2.684, "median_distance_angstrom": 1.639}}}, "spectrum": {"note": "Near and below the gap it includes the defect states that so fast a quench leaves.", "photon_energy_ev": [4.3, 4.8, 5.3, 5.8, 6.3, 6.8, 7.3, 7.8, 8.3], "epsilon_2": [0.0, 0.007, 0.03, 0.098, 0.244, 0.47, 0.735, 1.137, 1.554]}, "notes_on_the_results": {"remarks": ["HSE06's highest filled and lowest empty levels at Γ, which may be a defect's, lie 4.30, 5.02, 4.71, 4.81 eV apart in the cells. It puts the six levels on each side of the gap 1.05 eV further apart, on average, than r²SCAN+U does.", "Tauc's line is fitted to the cells' mean r²SCAN+U spectrum of independent electrons, raised by that much, where α is 30,000 to 200,000 cm⁻¹. α first reaches 10,000 cm⁻¹ at 5.70 eV and 100,000 cm⁻¹ at 7.00 eV.", "The cells' own indices are 1.727, 1.710, 1.759, 1.682, and those cells' mean density is 3.105 g/cm³."]}, "run_times": ["melt and quench on the learned potential PET-MAD-S 1.6 (with VASP's single points, to correct its pressure), 6 runs (100 to 103 atoms): 4,773 to 7,863 s each on 4 vCPUs (AMD EPYC).", "r²SCAN+rVV10 relaxation in VASP, 6 runs (100 to 103 atoms): 232 to 613 s each on 16 vCPUs (AMD EPYC, Intel Xeon).", "r²SCAN response to a field in VASP, 4 runs (100 to 103 atoms): 1,435 to 3,998 s each on 16 vCPUs (AMD EPYC).", "r²SCAN+rVV10 force constants in VASP, 4 runs (100 to 103 atoms): 608 to 722 s each on 16 vCPUs (AMD EPYC).", "r²SCAN+rVV10 elastic constants in VASP, 6 runs (100 to 103 atoms): 733 to 987 s each on 16 vCPUs (AMD EPYC, Intel Xeon).", "HSE06 levels in VASP, 4 runs (100 to 103 atoms): 152 to 198 s each on 16 vCPUs (AMD EPYC).", "r²SCAN+U levels in VASP, 4 runs (100 to 103 atoms): 156 to 212 s each on 4 vCPUs (AMD EPYC).", "r²SCAN+U optical spectrum in VASP, 4 runs (100 to 103 atoms): 438 to 540 s each on 16 vCPUs (AMD EPYC)."]}